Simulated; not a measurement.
{"formula": "BaGeOF4", "space_group": "Pbcm", "property": "point defect", "of": {"defect": "F on O's site"}, "method": {"name": "r²SCAN supercell at one k-point, searched from several starting structures in PBEsol, corrected for its size, and set against HSE06's band edges", "program": "VASP 6.6.1, with our DFT code for the band edges and the permittivity, and pydefect 0.10.1 for the correction"}, "notes": ["Charges from +1 to −1 were calculated, in a supercell of 112 atoms whose images lie 10.7 Å apart. There, at one mean-value k-point, away from Γ, VASP relaxed ten defect structures with PBEsol, and then, with r²SCAN, the best at each charge that the defect held. A relaxation stops, often at its first step in the second functional, once it is predicted to gain under 4 meV more in the first or 8 meV in the second, and that gain is counted. One that runs out of steps may have up to 50 meV left. The size correction (after Kumagai and Oba) uses a static permittivity of 8.7 to 11.4 by axis.", "The remaining notes are on the crystal's structure and ground state.", "The gap of a halide in r²SCAN is typically 25 to 35% too narrow, by our tests."], "caution": "Some of these results are doubtful; see the notes after them.", "structure": {"cell": {"a": 5.304, "b": 13.34, "c": 5.34}, "sites": [["Ba", "4d", 0.2362, 0.1008, 0.25], ["Ge", "4d", 0.1994, 0.8234, 0.25], ["O", "4c", 0.941, 0.25, 0], ["F", "4d", 0.0809, 0.4093, 0.25], ["F", "4d", 0.4902, 0.2689, 0.25], ["F", "8e", 0.321, 0.5837, 0.517]], "relaxed_in": "r²SCAN", "starting_structure": "a guess, made by putting other elements into another crystal's structure, and relaxing or resizing it with learned potentials"}, "values": {"host_band_gap_eV": 6.28, "stable_charges": [1, -1], "transition_levels": [{"charges": "+1/-1", "above_valence_band_eV": 4.41, "below_conduction_band_eV": 1.87}], "formation_energy_with_fermi_level_at_valence_band_top_eV": {"+1": -2.72, "0": 1.99, "-1": 6.11}, "formation_energy_with_fermi_level_in_mid_gap_eV": 0.42, "growth_for_these_energies": {"favours_the_defect": "most", "chemical_potentials_from_elements_at_0_K_eV": {"F": -3.6, "O": -2.84}, "in_equilibrium_with": ["elemental Ge", "solid BaF₂ from the Materials Project", "solid BaGeF₆ from the Materials Project"]}, "opposite_growth": {"chemical_potentials_from_elements_at_0_K_eV": {"F": -2.84, "O": -1.1}, "in_equilibrium_with": ["O₂ gas at 1000 K and 1 bar", "solid BaF₂ from the Materials Project", "solid GeO₂ from the Materials Project"], "adds_to_formation_energy_eV": 0.98}, "capture_of_a_carrier": {"charge_before": -1, "captures": "hole", "zero_phonon_line_eV": 4.12, "relaxation_energy_eV": 2.09, "mean_phonon_energy_meV": 48, "huang_rhys_factor": 43.3, "classical_barrier_to_nonradiative_capture_eV": 0.5, "emission_peak_if_radiative_eV": 2.03, "emission_width_at_300_K_eV": 0.87}}, "ground_state": {"method": "r²SCAN", "program": "our DFT code", "energy_above_hull_meV_per_atom": 0, "magnetic_order": "none"}, "notes_on_the_results": {"notes": ["Aligned by the mean electrostatic potential, HSE06's valence-band top lies 0.88 eV below r²SCAN's, and its conduction-band bottom 0.40 eV above r²SCAN's, whose gap is 5.00 eV with the supercell's settings. Unless it is said below, a deep level stays put while those edges move, so its depth changes by that edge's shift.", "The level (+1/−1) takes more than one electron at once (negative U), and there the charge 0 lies 0.30 eV higher.", "At a charge of +1, it has 2 Ge at 1.98 Å, where O had 2 Ge at 1.81 Å. At a charge of −1, it has 1 Ge at 1.83 Å and 1 Ba at 2.60 Å, where O had 2 Ge at 1.81 Å (of which 1 Ge is now 2.60 Å away), and lies 0.7 Å off the site.", "At a charge of −1 the defect can capture a hole from the valence-band top, which frees 4.12 eV. The atoms then move, by 4.1 amu^½ Å in mass-weighted distance, and give 2.09 eV to phonons, so the emission peaks at 2.03 eV. Of that relaxation, 0.48 eV is the correction for the cell's size, mostly for the ions' polarisation beyond it. The motion and its forces are only those within the cell. By the forces that set off that motion, the phonons' mean energy is 48 meV, and so the Huang–Rhys factor is 43. That makes the band 0.75 eV wide at half its height in the cold, and 0.87 eV at 300 K. The two states' parabolas cross 0.50 eV up, which is the classical barrier to capture without light. Any error in HSE06's gap passes into these energies. This capture is at the level (0/−1), 4.12 eV above the valence-band top and 2.16 eV below the conduction-band bottom. That isn't among the levels above, since the state at a charge of 0 misses being stable by 0.30 eV where it comes nearest. In that state, with one unpaired electron and 47% of the atoms' spin on one Ge, it has 2 Ge at 1.85 to 2.48 Å and 1 Ba at 2.69 Å, where O had 2 Ge at 1.81 Å and 1 Ba at 2.86 Å, and lies 0.5 Å off the site. Stiff modes rule the phonons' mean energy, so the Huang–Rhys factor is a lower bound. The hole is taken from its band's edge, though by this method it first traps itself in this crystal, by 1.08 eV, which would lower the zero-phonon line by as much. In our tests in GaN, this method's emission peaks were 0.15 to 0.9 eV too low.", "F₂ and O₂ are taken as no richer than at 1000 K and 1 bar, and all else is at 0 K. With the Fermi level less than 2.72 eV above the valence-band top, or less than 0.17 eV below the conduction-band bottom, its energy is below zero, so it would form until it had pushed the Fermi level back.", "Only the nearest neighbours are listed, so longer bonds may be left out. HSE06 often makes so wide a gap too narrow, by a few tenths of an eV or, in the widest, by over 2 eV, so levels may lie further from one edge or both than is given, and one just inside the true gap may be missed. The edges' error also passes into the formation energies of charged states, and of those with a shallow or localised carrier."], "on_the_method": {"known_error": "This sort of defect wasn't checked systematically, but donors' levels deeper than 0.1 eV were 0.4 eV from measured ones on average, and anion vacancies' 0.6 eV; formation energies were 0.5 eV off for Schottky and Frenkel pairs, nearly all in halides, and a like calculation of neutral oxygen vacancies was 0.8 eV off."}}, "run_times": {"this_property": ["Our DFT code, r²SCAN single point (28 atoms, 36 k-points): 16 s on 4 vCPUs (AMD EPYC).", "Our DFT code, HSE06 single point with band energies (28 atoms, 18 k-points, bands at 2 k-points): 96 s on 16 vCPUs (Intel Xeon).", "Our DFT code, r²SCAN single point with band energies (28 atoms, 64 k-points, bands at 4 k-points): 31 s on 4 vCPUs (AMD EPYC).", "Our DFT code, r²SCAN DFPT Γ-point phonons, permittivity and Born charges with their ground state (28 atoms, 36 k-points, further k-points of its own for the field's response): 82 s on 16 vCPUs (Intel Xeon).", "pydefect, finite-size charge corrections, 10 runs: 2 to 3 s each on 4 vCPUs (AMD EPYC), summing to 26 s.", "Its runs, timed or not, include those on the perfect crystal, and any on an element, but not those behind its hull of competing phases."]}}